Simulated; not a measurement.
{"formula": "Zn3(BO3)(PO4)", "space_group": "Cm", "property": "electric field gradients and quadrupole couplings", "method": {"name": "r²SCAN", "program": "dft", "known_error": "In our tests on 74 crystals, 83 quadrupole couplings of various elements lay typically 10% from the measured ones, and within 25% four times in five, though small ones can be far off."}, "notes": ["The gradients are for atoms at rest. Vzz is the tensor's principal value of largest size. A coupling is the size of eQVzz/h, for the isotope's tabulated quadrupole moment Q (Stone, IAEA, INDC(NDS)-0833, 2021). A site's number counts its element's sites in the structure's order.", "The remaining notes are on the crystal's structure and ground state.", "The gap in r²SCAN is typically 20 to 30% too narrow, by our tests."], "caution": "Some of these results are doubtful; see the notes after them.", "values": {"sites": {"Zn1": {"Vzz_1e21_V_per_m2": 6.98, "asymmetry": 0.13, "isotope": "67Zn", "quadrupole_coupling_size_MHz": 20.6, "highest_NQR_line_MHz": 6.16}, "Zn2": {"Vzz_1e21_V_per_m2": -5.46, "asymmetry": 0.22, "isotope": "67Zn", "quadrupole_coupling_size_MHz": 16.1, "highest_NQR_line_MHz": 4.79}, "Zn3": {"Vzz_1e21_V_per_m2": -1.85, "asymmetry": 0.72, "isotope": "67Zn", "quadrupole_coupling_size_MHz": 5.46, "highest_NQR_line_MHz": 1.51}, "B": {"Vzz_1e21_V_per_m2": 2.65, "asymmetry": 0.03, "Vzz_axis": "at 89° to its shortest bond (to O)", "isotope": "11B", "quadrupole_coupling_size_MHz": 2.6, "highest_NQR_line_MHz": 1.3}, "P1": {"Vzz_1e21_V_per_m2": -0.99, "asymmetry": 0.44}, "P2": {"Vzz_1e21_V_per_m2": -0.177, "asymmetry": 0.85}, "O1": {"Vzz_1e21_V_per_m2": 8.88, "asymmetry": 0.61, "isotope": "17O", "quadrupole_coupling_size_MHz": 5.5, "highest_NQR_line_MHz": 1.55}, "O2": {"Vzz_1e21_V_per_m2": 8.84, "asymmetry": 0.57, "isotope": "17O", "quadrupole_coupling_size_MHz": 5.47, "highest_NQR_line_MHz": 1.55}, "O3": {"Vzz_1e21_V_per_m2": -8.55, "asymmetry": 0.98, "isotope": "17O", "quadrupole_coupling_size_MHz": 5.29, "highest_NQR_line_MHz": 1.4}, "O4": {"Vzz_1e21_V_per_m2": 9.1, "asymmetry": 0.62, "isotope": "17O", "quadrupole_coupling_size_MHz": 5.63, "highest_NQR_line_MHz": 1.59}, "O5": {"Vzz_1e21_V_per_m2": 9.18, "asymmetry": 0.61, "isotope": "17O", "quadrupole_coupling_size_MHz": 5.68, "highest_NQR_line_MHz": 1.6}, "O6": {"Vzz_1e21_V_per_m2": 5.54, "asymmetry": 0.97, "isotope": "17O", "quadrupole_coupling_size_MHz": 3.43, "highest_NQR_line_MHz": 0.912}, "O7": {"Vzz_1e21_V_per_m2": 9.66, "asymmetry": 0.66, "isotope": "17O", "quadrupole_coupling_size_MHz": 5.98, "highest_NQR_line_MHz": 1.67}, "O8": {"Vzz_1e21_V_per_m2": 5.0, "asymmetry": 0.89, "isotope": "17O", "quadrupole_coupling_size_MHz": 3.09, "highest_NQR_line_MHz": 0.833}, "O9": {"Vzz_1e21_V_per_m2": 5.4, "asymmetry": 0.79, "isotope": "17O", "quadrupole_coupling_size_MHz": 3.34, "highest_NQR_line_MHz": 0.916}}}, "structure": {"cell": {"a": 9.728, "b": 12.738, "c": 4.891, "beta": 119.86}, "sites": [["Zn", "4b", 0, 0.1089, 0], ["Zn", "4b", 0.02, 0.363, 0.9975], ["Zn", "4b", 0.1911, 0.2493, 0.6926], ["B", "4b", 0.3603, 0.287, 0.3623], ["P", "2a", 0.1953, 0, 0.6936], ["P", "2a", 0.6498, 0, 0.6012], ["O", "2a", 0.0482, 0, 0.3604], ["O", "2a", 0.1471, 0, 0.9499], ["O", "2a", 0.5679, 0, 0.2373], ["O", "2a", 0.8303, 0, 0.7387], ["O", "4b", 0.0997, 0.4003, 0.7033], ["O", "4b", 0.2087, 0.2825, 0.3156], ["O", "4b", 0.2919, 0.1005, 0.7287], ["O", "4b", 0.3864, 0.2799, 0.1092], ["O", "4b", 0.4887, 0.294, 0.6639]], "relaxed_in": "r²SCAN", "starting_structure": "a measured one from the Crystallography Open Database"}, "ground_state": {"method": "r²SCAN", "program": "dft", "energy_above_hull_meV_per_atom": 5, "magnetic_order": "none"}, "notes_on_the_results": {"notes": ["By Löwdin's projections, B's p orbital along the axis of Vzz holds 0.53 electrons, and the two across it 0.64 each on average. These counts move charge from anions to cations, so they compare only between sites with like neighbours, and to about 0.03 electron. So small an imbalance says little about the gradient.", "Where the asymmetry is near 1, Vzz's sign and axis say little."]}, "run_times": {"this_property": ["r²SCAN single point with electric field gradients (24 atoms, 168 k-points): 29 s on 16 vCPUs (Intel Xeon).", "r²SCAN single point (24 atoms, 168 k-points): 27 s on 16 vCPUs (AMD EPYC).", "Together these used 15 vCPU-minutes."]}}